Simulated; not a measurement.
{"title": "Diffusion of Ca through RuAl, by Ru vacancies", "series": ["Ca in intermetallic compounds, on a host atom's site", "Guests in RuAl, on the Ru site"], "method": "Plane-wave PAW DFT in our DFT code, in a neutral periodic cell of the ideal crystal, of fixed size, at 0 K, with no zero-point energy or spin–orbit coupling. The learned potential PET-MAD-S 1.6 proposed starting structures, and gives none of the values. r²SCAN relaxed them with quicker settings: a 2×2×2 k-mesh, a smearing of 0.2 eV, coarser grids, larger cores for a host's late metals, and plane waves that fade out around 390 eV. r²SCAN's energies are single points at those structures, on a 5×5×5 mesh (interpolated from a coarser one) with that cutoff at 450 eV and a search for lower electronic and magnetic states, and are extrapolated from a smearing of 0.1 eV to none. PBEsol, RPBE and optB86b-vdW gave single points on the coarse mesh, with spin only where r²SCAN has moments and with those structures stretched to each one's own lattice, and take r²SCAN's correction for the mesh. As a second code, VASP repeated r²SCAN's single points on the coarse mesh, at 600 eV and with its own PAW datasets, and takes the same correction. It's left out where its run seems to have lost the guest's moment, or didn't converge.", "search": "The potential found 6 forms and tried 31 paths between them. r²SCAN then made 7 relaxations, screened the saddles that could matter by single points, and made 2 climbing-image elastic bands, from bent starts. No saddle's vibrations were calculated. The search allows one vacancy, within 5.4 Å of the guest, and at most one host atom on a wrong site, so it leaves out clusters of vacancies. This is diffusion through the perfect lattice, while in a real film grain boundaries are often much faster.", "definitions": "The migration barrier is the highest saddle of the lowest path found on which the guest can travel without end, over the defect's lowest form. The pair has to travel as a whole, so the vacancy must also get round the guest, or leave it and come back. A binding energy is positive where the two attract. The activation energies are the highest saddle over the lone guest on its site, with and without the cost of making the vacancy, and hold at low temperature while few guests are paired. But where a vacancy costs less than the binding energy, most guests on these sites are paired in equilibrium, so the one with equilibrium vacancies counts from the pair, and equals the migration barrier. Clusters aren't allowed for. A guest that prefers another sort of site has to pay that difference too. A removed host atom goes to a reservoir at either of two limits. Each is where the host meets that pure element (hexagonal close-packed Ru; face-centred cubic Al) or, if that comes first, where the other element's vacancies cost nothing. Each method has its own limits, which are named as in r²SCAN. These are outer bounds, which ignore antisites, the host's other compounds and any that the guest would form. A relaxation volume is by how much the defect would swell a free crystal, and directions are on the conventional cell's three axes.", "known_errors": "Against measurements, the main method's activation energies with equilibrium vacancies, taken at a pure element's chemical potential or midway between the two and not at these records' narrower limits, were 51% off on average (2.25 eV, and at worst 101% too high, for Mo in MoSi₂) for 10 cases in TiC, ZrC, NbC, NiAl, MoSi₂, TiSi₂, CoSi₂ and TiN, and 9 were too high. That misses our mark for the values. The other functionals erred alike. The cell's size and the search's limits explain a part. The rest, which wasn't tested, is probably that real samples are off stoichiometry, and diffuse by clusters of defects or along boundaries. So diffusion in a real film may be many decades faster. The barrier wasn't checked apart from the other terms. In tests, a final mesh 1.6 times as dense moved 9 barriers by 0.01 eV on average (0.4% of their size, and 0.03 eV at most), and 21 vacancies' formation energies by 0.03 eV on average (1.4% of their size, and 0.13 eV at most). Cells of twice the size moved 14 barriers by 0.09 eV on average (3.0% of their size, and 0.39 eV at most), and 12 vacancies' formation energies by 0.07 eV on average (2.3% of their size, and 0.29 eV at most). VASP in our DFT code's place moved 7 barriers by 0.01 eV on average (0.3% of their size, and 0.02 eV at most), and 4 vacancies' formation energies by 0.01 eV on average (0.3% of their size, and 0.02 eV at most). The search can miss a lower path or form. Of 53 routes that a test searched again, twice as hard and with other potentials, 4 ended with a saddle or a resting form over 0.1 eV lower, and 2 with one that much higher, by up to 23% of the barrier. Binding energies are less sure in proportion. The denser mesh moved 7 of them by 0.03 eV on average (9% of their size, and 0.06 eV at most), and the larger cells moved 10 by 0.04 eV (10%, and 0.14 eV at most).", "doubts": ["Some of these results are doubtful; see the notes after them."], "host": {"name": "RuAl", "structure": "CsCl type", "space_group": "Pm-3m (221)", "r²SCAN lattice constants, Å": [2.983, 2.983, 2.983], "r²SCAN bulk modulus, GPa": 220, "supercell": "108 sites, at least 12.66 Å from their images", "formation energy, eV per atom": {"r²SCAN": -0.71, "PBEsol": -0.63, "RPBE": -0.63, "optB86b-vdW": -0.63, "r²SCAN in VASP": -0.72}, "r²SCAN mean Bader charges, e": {"Ru": -2.12, "Al": 2.12}, "r²SCAN chemical potentials, in eV from the pure elements'": {"Ru-rich": {"Ru": 0.0, "Al": -1.42}, "Al-rich": {"Ru": -1.42, "Al": 0.0}}}, "values": {"migration barrier, eV": {"r²SCAN": 2.28, "PBEsol": 2.33, "RPBE": 2.1, "optB86b-vdW": 2.16, "r²SCAN in VASP": 2.27}, "vacancy's formation energy, eV": {"against pure Ru": {"r²SCAN": 1.78, "PBEsol": 1.76, "RPBE": 1.62, "optB86b-vdW": 1.69, "r²SCAN in VASP": 1.8}, "Ru-rich": {"r²SCAN": 1.78, "PBEsol": 1.76, "RPBE": 1.62, "optB86b-vdW": 1.69, "r²SCAN in VASP": 1.8}, "Al-rich": {"r²SCAN": 0.35, "PBEsol": 0.51, "RPBE": 0.35, "optB86b-vdW": 0.44, "r²SCAN in VASP": 0.37}}, "activation energy with equilibrium vacancies, eV": {"Ru-rich": {"r²SCAN": 3.63, "PBEsol": 3.73, "RPBE": 3.36, "optB86b-vdW": 3.53, "r²SCAN in VASP": 3.64}, "Al-rich": {"r²SCAN": 2.28, "PBEsol": 2.48, "RPBE": 2.1, "optB86b-vdW": 2.27, "r²SCAN in VASP": 2.27}}, "binding energy of the lowest pair, eV": {"r²SCAN": 0.43, "PBEsol": 0.36, "RPBE": 0.36, "optB86b-vdW": 0.33, "r²SCAN in VASP": 0.43}, "activation energy at a fixed concentration of vacancies, eV": {"r²SCAN": 1.85, "PBEsol": 1.97, "RPBE": 1.74, "optB86b-vdW": 1.83, "r²SCAN in VASP": 1.84}, "r²SCAN binding energy of a pair 5.17 Å apart, partly with the quicker settings, eV": 0.14, "the path's highest hop that moves the guest": {"in which": "the guest moves 2.65 Å", "its top over the lowest pair, eV": {"r²SCAN": 0.88, "PBEsol": 0.84, "RPBE": 0.78, "optB86b-vdW": 0.84, "r²SCAN in VASP": 0.88}}, "directions": "That barrier is for travel in all three dimensions.", "agreement": "r²SCAN, PBEsol, RPBE and optB86b-vdW put the migration barrier from 2.10 to 2.33 eV, a spread of 10% of r²SCAN's value."}, "rates": {"about": "Each is log₁₀ of a rate in s⁻¹, as ν exp(−E/kT) with that functional's energy. ν is 3.5 THz, the frequency in a sine-shaped well of the limiting hop's r²SCAN height, length and mass. That leaves out the entropy and the number of equivalent hops, which can add two or more decades, and an error of 0.1 eV is 0.75 decades at 400 °C.", "one pair's passages over the highest saddle": {"100 °C": {"r²SCAN": -18.3, "PBEsol": -18.9, "RPBE": -15.9, "optB86b-vdW": -16.7}, "400 °C": {"r²SCAN": -4.5, "PBEsol": -4.9, "RPBE": -3.2, "optB86b-vdW": -3.7}, "800 °C": {"r²SCAN": 1.8, "PBEsol": 1.6, "RPBE": 2.7, "optB86b-vdW": 2.4}}}, "the lowest form, in r²SCAN": {"form": "The guest is on a site of Ru, 0.17 Å from its centre. Empty site: Ru (2.8 Å from the guest).", "guest's nearest atoms' distances, Å": {"Al": [2.77, 2.77, 2.77, 2.77, 2.87, 2.87, 2.87, 2.87], "Ru": [2.92, 2.92, 2.92, 2.92, 3.1]}, "guest's Bader charge, e": 1.15, "guest's Bader volume, Å³": 11.5, "guest's moment, μB": 0.0, "relaxation volume, Å³": 12.7, "atoms around the guest (x y z from it, Å)": "Al 1.69 -1.69 1.41; Al -1.69 1.69 1.41; Al 1.69 1.69 1.41; Al -1.69 -1.69 1.41; Al 1.60 -1.60 -1.76; Al -1.60 -1.60 -1.76; Al 1.60 1.60 -1.76; Al -1.60 1.60 -1.76; Ru 0.00 -2.92 -0.16; Ru 2.92 0.00 -0.16; Ru 0.00 2.92 -0.16; Ru -2.92 0.00 -0.16; Ru 0.00 0.00 -3.10"}, "the highest saddle, in r²SCAN": {"on a hop in which": "an atom of Ru moves 2.95 Å", "that atom's nearest atoms' distances, Å": {"Al": [2.38, 2.38, 2.4, 2.4]}, "guest's nearest atoms' distances, Å": {"Al": [2.75, 2.75, 2.76, 2.76, 2.86, 2.86, 2.86, 2.86], "Ru": [2.89, 2.93, 2.97, 2.97, 3.05, 3.18]}, "guest's Bader charge, e": 1.14, "guest's Bader volume, Å³": 11.2, "guest's moment, μB": 0.0, "relaxation volume, Å³": 15.5, "atoms around the guest (x y z from it, Å)": "Al 1.65 -1.79 1.29; Al 1.65 1.78 1.29; Al -1.64 1.68 1.46; Al -1.64 -1.68 1.46; Al -1.61 1.59 -1.75; Al -1.61 -1.59 -1.75; Al 1.62 1.61 -1.72; Al 1.62 -1.61 -1.73; Ru -2.89 0.00 -0.11; Ru 2.93 0.00 -0.10; Ru -0.02 2.96 -0.16; Ru -0.02 -2.96 -0.17; Ru 0.02 0.00 -3.05; Ru 1.39 0.00 2.87"}, "path": {"about": "Energies here are r²SCAN's with the quicker settings, over form A, which is the lowest with the final ones. These hops can be repeated without end, and each round advances the guest by 2.11 Å along [1 0 1] on average.", "forms": {"A": {"energy, eV": 0.0, "form": "The guest is on a site of Ru, 0.17 Å from its centre. Empty site: Ru (2.8 Å from the guest)."}, "B": {"energy, eV": 0.38, "form": "The guest is on a site of Ru, 0.0 Å from its centre. Empty site: Ru (4.2 Å from the guest)."}}, "hops": [{"from": "A", "to": "B", "in which": "an atom of Ru moves 2.95 Å", "top, eV": 2.2}, {"from": "B", "to": "A", "in which": "an atom of Ru moves 2.95 Å", "top, eV": 2.2}, {"from": "A", "to": "A", "in which": "the guest moves 2.65 Å", "top, eV": 0.86}]}, "notes_on_the_results": {"doubts": ["A host atom's hop limits the path, and atoms can take wrong sites well under its top. Cycles with two host atoms on wrong sites weren't tried, so the barrier is an upper bound."]}, "run_times": ["r²SCAN relaxation of the perfect supercell, in our DFT code (108 atoms): 33 s on 16 vCPUs (AMD EPYC).", "r²SCAN single points at the full cutoff, on the fine mesh with a search for lower electronic states, and on the coarse mesh, in our DFT code, 2 runs (107 to 108 atoms): 848 to 963 s each on 16 vCPUs (AMD EPYC).", "single points in PBEsol, RPBE, optB86b-vdW, in our DFT code, 2 runs (107 to 108 atoms): 70 to 76 s each on 8 vCPUs (AMD EPYC).", "relaxations of a reference crystal or molecule in each functional, in our DFT code, 8 runs (1 to 4 atoms): 5 to 19 s each on 8 vCPUs (AMD EPYC, Intel Xeon 6975P-C).", "a search for forms and paths with the learned potential PET-MAD-S 1.6, which only proposes structures (107 atoms): 442 s on 8 vCPUs (Intel Xeon).", "a stretch of the search for the lowest path, which is many r²SCAN relaxations and elastic bands, in our DFT code (107 atoms): 35 s on one H100.", "r²SCAN single points at the full cutoff, on the fine mesh with a search for lower electronic states, and on the coarse mesh, in our DFT code, 4 runs (107 to 108 atoms): 45 to 63 s each on one H100.", "single points in PBEsol, RPBE, optB86b-vdW, in our DFT code, 2 runs (107 to 108 atoms): 10 to 17 s each on one H100.", "a search for single sites' forms with the learned potential PET-MAD-S 1.6, which only proposes structures, 2 runs (107 to 108 atoms): 75 to 161 s each on 4 vCPUs (AMD EPYC).", "r²SCAN relaxations of one site, in our DFT code, 2 runs (107 to 108 atoms): 54 to 70 s each on 8 vCPUs (AMD EPYC, Intel Xeon 6975P-C)."]}